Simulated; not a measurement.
{"formula": "Co2PdZn8", "space_group": "Immm", "property": "orbital make-up of the electronic states", "method": {"name": "r²SCAN, with Löwdin's projections of the states", "program": "our DFT code", "known_error": "In our tests on 61 crystals, our DFT code and VASP agreed within 0.05 eV on a centre and 1 point on a share nine times in ten, but another choice of orbitals often changes a share by 10 to 60% of itself, and typically moves a centre by 0.1 eV, or by 0.3 for an early metal's d and 0.7 for a metal's p."}, "notes": ["Our DFT code projects the states on free atoms' orbitals, made orthogonal by Löwdin's method, and our own script averages over energy, so counts and shares are approximate.", "A shell's centre is the mean energy of the middle 80% of its filled states, over all its element's atoms, and its marks are the means around their 10% and 90% points. Its count includes its share of the bonds, so a formally empty shell has one too.", "In our tests against measurement (in arXiv:1505.05245 and arXiv:2007.11150), r²SCAN put the d states of Zn and Cd 1.6 to 3.2 eV too high.", "Energies are from the Fermi level, and states are counted down to −12 eV, or −17 for Zn 3d. A shell may have gaps between its marks, so its centre is a mean and needn't be a level. Weight in a distant band can pull a mark far out, and the centre too.", "Densities of states are of both spins, and are converged to about 5%, except beside narrow peaks and in dips. Those at the Fermi level are averaged over about 0.1 eV, so beside a steep edge they take in its tail.", "The remaining notes are on the crystal's structure and ground state.", "r²SCAN puts the magnetic metals Cr, Fe and Co too low in energy beside many of their compounds, so one that has been made can seem unstable, most of all where that element is among its competing phases.", "r²SCAN can give a metal moments that are too large, or that the real one lacks, and can choose the wrong order."], "caution": "Some of these results are doubtful; see the notes after them.", "structure": {"cell": {"a": 4.022, "b": 6.465, "c": 11.48}, "sites": [["Co", "4i", 0, 0, 0.2974], ["Pd", "2a", 0, 0, 0], ["Zn", "4h", 0, 0.1923, 0.5], ["Zn", "4j", 0.5, 0, 0.1543], ["Zn", "8l", 0, 0.2947, 0.1497]], "relaxed_in": "r²SCAN", "starting_structure": "a calculated one from the Alexandria database"}, "values": {"filled_shells": {"Co 3d": {"electrons_per_atom": 8.1, "centre_eV": -2.09, "lower_mark_eV": -3.8, "upper_mark_eV": -0.7}, "Pd 4d": {"electrons_per_atom": 9.6, "centre_eV": -3.66, "lower_mark_eV": -5.8, "upper_mark_eV": -2.3}, "Zn 3d": {"electrons_per_atom": 10.0, "centre_eV": -7.65, "lower_mark_eV": -8.2, "upper_mark_eV": -7.0}}, "states_at_the_fermi_level_per_eV_per_atom": 0.35, "mean_states_per_eV_per_atom_in_ranges_from_the_fermi_level": {"−1.5 to 0 eV": 0.52, "−0.3 to 0 eV": 0.4, "0 to 0.3 eV": 0.35, "0 to 1.5 eV": 0.35}, "shares_at_the_fermi_level_percent": {"Co 3d": 46, "Pd 4d": 3, "Zn 3d": 2, "the rest": 49}, "states_at_the_fermi_level_per_eV_per_atom_of_its_element": {"Co 3d": 0.9, "Pd 4d": 0.13, "Zn 3d": 0.008}}, "ground_state": {"method": "r²SCAN", "program": "our DFT code", "energy_above_hull_meV_per_atom": 92, "magnetic_order": "antiferromagnetic"}, "notes_on_the_results": {"notes": ["Within 1.5 eV of the Fermi level the density of states, per eV and atom and averaged over about 0.1 eV, is highest (0.74) at the lower end of that range. Within 1.5 eV of the Fermi level it is lowest (0.28) at +1.35 eV.", "The rest of the states lies in shells that aren't named, such as most elements' outer s, or in no orbital, as between the atoms. At the Fermi level it is so large that the named shells are a poor description. Most metals' empty p shells aren't projected on, so their neighbours' counts and shares take in part of that weight."]}, "run_times": {"this_property": ["Our DFT code, r²SCAN single point with density of states (22 atoms, 245 k-points, 1,296-point k-mesh for the density of states, spin-polarised): 10 min on 16 vCPUs (AMD EPYC)."]}}